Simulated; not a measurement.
{"formula": "TaFeAs", "space_group": "F-43m", "property": "Mössbauer parameters", "of": {"nucleus": "57Fe"}, "method": {"name": "r²SCAN", "program": "dft", "known_error": "In our tests its isomer shifts missed 37 measured ones by 0.07 mm/s on average, and its splittings were typically a quarter off, but far more in FeSi, FeP and FeSe and where d orbitals are nearly degenerate."}, "notes": ["The parameters are for atoms at rest. Velocities are for the γ ray of 14.41 keV.", "The isomer shift is against α-iron, at room temperature, from the density at the nucleus by a straight line that is fitted to the measured shifts of 37 sites.", "The values leave out spin–orbit coupling.", "The remaining notes are on the crystal's structure and ground state.", "r²SCAN puts the magnetic metals Cr, Fe and Co too low in energy beside many of their compounds, so one that has been made can seem unstable, most of all where that element is among its competing phases.", "The gap in r²SCAN is typically 20 to 30% too narrow, by our tests."], "structure": {"cell": {"a": 5.658}, "sites": [["Ta", "4a", 0, 0, 0], ["Fe", "4c", 0.25, 0.25, 0.25], ["As", "4b", 0.5, 0.5, 0.5]], "relaxed_in": "r²SCAN", "starting_structure": "a calculated one from the Alexandria database"}, "values": {"sites": {"Fe": {"isomer_shift_mm_per_s": -0.01, "quadrupole_splitting_mm_per_s": 0}}}, "ground_state": {"method": "r²SCAN", "program": "dft", "energy_above_hull_meV_per_atom": 53, "magnetic_order": "none"}, "notes_on_the_results": {"notes": ["By Löwdin's projections, Fe's d orbitals hold 7.14 electrons. These counts move charge from anions to cations, so they compare only between sites with like neighbours, and to about 0.03 electron."]}, "run_times": {"this_property": ["r²SCAN single point with electric field gradients (3 atoms, 9×9×9 k-mesh): 6 s on 4 vCPUs (AMD EPYC).", "r²SCAN single point (3 atoms, 9×9×9 k-mesh): 4 s on 4 vCPUs (AMD EPYC).", "Together these used 40 vCPU-seconds."]}}